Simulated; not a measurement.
{"formula": "Ba4AgAuO6", "space_group": "Cmcm", "property": "orbital make-up of the electronic states", "method": {"name": "r²SCAN, with Löwdin's projections of the states", "program": "our DFT code", "known_error": "In our tests on 61 crystals, our DFT code and VASP agreed within 0.05 eV on a centre and 1 point on a share nine times in ten, but another choice of orbitals often changes a share by 10 to 60% of itself, and typically moves a centre by 0.1 eV, or by 0.3 for an early metal's d and 0.7 for a metal's p."}, "notes": ["Our DFT code projects the states on free atoms' orbitals, made orthogonal by Löwdin's method, and our own script averages over energy, so counts and shares are approximate.", "A shell's centre is the mean energy of the middle 80% of its filled states, over all its element's atoms, and its marks are the means around their 10% and 90% points. Its count includes its share of the bonds, so a formally empty shell has one too.", "What a shell has below the lowest energy that is counted, as in the 2s bands of N, O and F, is left out, so its count can be short.", "Energies are from the valence-band top, and states are counted down to −12 eV, or −17 for Ba 5p. A shell may have gaps between its marks, so its centre is a mean and needn't be a level. Weight in a distant band can pull a mark far out, and the centre too.", "The shares of the highest filled and the lowest empty state are means over any states that are degenerate with them. Those within 0.3 eV can differ, since a flatter band nearby can outweigh that state.", "The rest of the states lies in shells that aren't named, such as most elements' outer s, or in no orbital, as between the atoms. Most metals' empty p shells aren't projected on, so their neighbours' counts and shares take in part of that weight.", "The empty d shell of Ba is projected on for the shares, and not for the counts.", "The d shell of Ba is wide enough to take in part of the neighbours' states, so its weight in the filled states can be too high.", "These states are calculated without spin–orbit coupling, which would split Au 5d and Ba 5p.", "The remaining notes are on the crystal's structure and ground state.", "r²SCAN puts Cu's and Ag's filled d levels too high, so such a compound's gap is typically 0.8 to 1.5 eV too narrow, and can close."], "structure": {"cell": {"a": 13.258, "b": 5.807, "c": 11.431}, "sites": [["Ag", "4c", 0, 0.4052, 0.25], ["Ba", "8e", 0.3536, 0, 0], ["Ba", "8g", 0.1457, 0.9338, 0.25], ["Au", "4a", 0, 0, 0], ["O", "8e", 0.1538, 0, 0], ["O", "8f", 0, 0.27, 0.6089], ["O", "8g", 0.1598, 0.4022, 0.25]], "relaxed_in": "r²SCAN", "starting_structure": "a measured one from the Crystallography Open Database"}, "values": {"filled_shells": {"Ag 4d": {"electrons_per_atom": 9.7, "centre_eV": -3.03, "lower_mark_eV": -4.0, "upper_mark_eV": -0.9}, "Ba 5p": {"electrons_per_atom": 5.9, "centre_eV": -11.38, "lower_mark_eV": -11.8, "upper_mark_eV": -10.5}, "Au 5d": {"electrons_per_atom": 8.8, "centre_eV": -4.53, "lower_mark_eV": -5.9, "upper_mark_eV": -1.1}, "O 2p": {"electrons_per_atom": 5.3, "centre_eV": -1.97, "lower_mark_eV": -4.9, "upper_mark_eV": -0.7}}, "shares_within_0.3_eV_of_the_valence_band_top_percent": {"O 2p": 51, "Ag 4d": 25, "Ba 5d": 7, "Au 5d": 2, "the rest": 15}, "shares_within_0.3_eV_of_the_conduction_band_bottom_percent": {"O 2p": 46, "Au 5d": 31, "Ba 5d": 12, "Ag 4d": 1, "the rest": 10}, "shares_of_the_highest_filled_state_percent": {"O 2p": 51, "Ag 4d": 28, "Ba 5d": 5, "Au 5d": 2, "the rest": 14}, "shares_of_the_lowest_empty_state_percent": {"O 2p": 38, "Au 5d": 29, "Ba 5d": 22, "the rest": 11}}, "ground_state": {"method": "r²SCAN", "program": "our DFT code", "energy_above_hull_meV_per_atom": 0, "magnetic_order": "none"}, "notes_on_the_results": {"notes": ["The highest energy at which Ba 5p holds most of the states is −10.92 eV, and the next band begins 4.65 eV above that."]}, "run_times": {"this_property": ["Our DFT code, r²SCAN single point with density of states, 2 runs (24 atoms, 75 k-points, 605-point k-mesh for the density of states): 49 s each on 16 vCPUs (AMD EPYC).", "Of these, the runs added for the analysis of the shells (methods run: r²SCAN) used 13 vCPU-minutes.", "Of these, the runs added for the analysis of the band edges (methods run: r²SCAN) used 13 vCPU-minutes.", "A calculation may also rest on runs that weren't added for it."]}}